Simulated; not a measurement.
{"material": "Zr(0001) on Ti₂N(111) (anti-rutile structure)", "family": "metal films on conducting carbides and nitrides", "design": {"metal": "Zr(0001)", "substrate": "Ti2N(111)"}, "interface": "Zr(0001) on Ti₂N(111) (anti-rutile structure)", "metal_structure": "hcp", "model": "A clean film on a clean face, at 0 K. It is strained to a common cell with at least six of its atoms to a layer, and never to a smaller one or a multiple of that, even where the two lattices match, so it usually meets the face at many different sites. The work of adhesion is the work to part them, or twice the metal's surface energy if that is less. The contact angle follows from it by the Young–Dupré equation.", "method": "r²SCAN+rVV10 with PAW at 450 eV, in the DFT code. The learned potential PET-MAD searched for the face's reconstruction and the film's placing, and DFT relaxed the lowest that it found, with the ceramic's lower half held and the film's outer layers rigid. There is no dipole correction. Each material's crystal and surface energy, and an insulator's band edges, were calculated once beforehand, and aren't among this design's timed runs.", "check_against_measurements": {"summary": "The work of adhesion was compared with published wetting, mostly read at second hand (Samsonov 1980, Xiao 1996, Nicholas 1998, Frage 2002, and others). Nearly all is of liquid drops, whose works were divided by 0.78, the median ratio of the liquids' measured tensions to the calculated surface energies. Only six pairs on these crystals were scored, too few for a verdict. Changes between Ag, Cu, Co and Ni on TiN were 0.89 J/m² off, against 1.68 for predicting none. The one change of substrate was 2.7 J/m² off, against a single doubtful angle for Co on ZrN, so the least change is supported only for a change of metal. On TiN and TiC, Ag, Cu, Co and Sn came out 0.5 to 1.2 J/m² too high. Pairs that reacted in the laboratory or were disputed were left out, though some are allowed here, such as Co on TiC. The angle was not scored, and the height is unchecked. Those six are all on the rock salt structure. Two that were found later, Cu on Mo₂C and Ag on Ti₂SnC, were missed by 0.1 and 0.2 J/m². The second was calculated to wet fully, so its value is just twice silver's surface energy. The other structures are unchecked, as are films of Sb, Bi and compounds.", "properties": {"work of adhesion": {"bar": "missed, with an error in a change of 1.30 J/m² where at most 0.45 was allowed, on 4 independent changes where 8 were needed", "least_change_taken_as_resolved": "1.5 J/m²"}}}, "caution": "Some of these results are doubtful; see the notes after them.", "work_of_adhesion_J_per_m2": 3.57, "work_to_part_J_per_m2": 3.57, "work_to_part_before_sides_relax_J_per_m2": 4.61, "work_to_part_by_PET_MAD_J_per_m2": 3.25, "given_back_as_sides_relax_J_per_m2": {"film": 0.25, "ceramic": 0.78}, "contact_angle_degrees": 34, "metal_surface_energy_J_per_m2": 1.95, "ceramic_surface_energy_mean_of_both_faces_J_per_m2": 2.54, "first_layer_above_highest_ceramic_atom_angstrom": 1.19, "first_layer_to_nearest_ceramic_atom": {"Zr–Ti": {"least_angstrom": 2.71, "mean_angstrom": 2.88, "film_atoms": 7, "film_atoms_near_the_least": 7, "near_means_within_angstrom": 0.35}, "Zr–N": {"least_angstrom": 2.21, "mean_angstrom": 2.68, "film_atoms": 7, "film_atoms_near_the_least": 5, "near_means_within_angstrom": 0.35}}, "in_the_top_angstrom_of_a_cell_of_the_bare_face": "2 N and 4 Ti", "area_angstrom2": 64.2, "film_principal_strains": [0.0341, -0.0206], "angle_as_laid_between_film_shortest_in_plane_bond_and_face_shortest_repeat_degrees": 14.5, "k_mesh": [5, 3, 1], "crystals": ["Ti₂N is indexed in P42/mnm, with a = 4.925 Å, c = 3.019 Å, as DFT relaxed it. It started from the Crystallography Open Database's entry 1100031, which PET-MAD relaxed first."], "structure_relaxed_by_PET_MAD": {"cell_angstrom": [[5.776, 0.0, 0.0], [-2.622, 11.114, 0.0], [0.0, 0.0, 28.277]], "elements": ["Ti", "Ti", "Ti", "Ti", "Ti", "Ti", "N", "N", "Ti", "Ti", "N", "N", "Ti", "Ti", "N", "N", "Ti", "Ti", "Ti", "Ti", "Ti", "Ti", "N", "N", "Ti", "Ti", "Ti", "Ti", "Ti", "Ti", "N", "N", "Ti", "Ti", "N", "N", "Ti", "Ti", "Ti", "Ti", "Ti", "Ti", "N", "N", "Ti", "Ti", "N", "N", "Zr", "Zr", "Zr", "Zr", "Zr", "Zr", "Zr", "Zr", "Zr", "Zr", "Zr", "Zr", "Zr", "Zr", "Zr", "Zr", "Zr", "Zr", "Zr", "Zr", "Zr", "Zr", "Zr", "Zr", "Zr", "Zr", "Zr", "Zr"], "positions_angstrom": [[2.951, 2.21, 5.558], [-1.248, 7.767, 5.558], [0.097, 2.614, 5.78], [1.674, 8.171, 5.78], [4.093, 4.924, 5.756], [-0.106, 10.481, 5.756], [1.325, 1.003, 5.5], [2.902, 6.56, 5.5], [1.266, 5.348, 5.914], [2.843, 10.905, 5.914], [4.2, 3.179, 6.795], [0.001, 8.736, 6.795], [1.386, 1.049, 7.736], [2.963, 6.606, 7.736], [1.295, 5.35, 7.95], [2.872, 10.907, 7.95], [4.272, 1.461, 7.94], [0.072, 7.018, 7.94], [2.548, 3.717, 7.915], [-1.65, 9.274, 7.915], [-0.356, 4.132, 8.15], [1.222, 9.689, 8.15], [2.622, 1.981, 9.091], [-1.577, 7.538, 9.091], [1.411, 5.377, 10.014], [2.954, 10.955, 10.009], [2.687, 0.273, 10.194], [4.324, 5.874, 10.396], [0.993, 2.513, 10.213], [2.483, 8.077, 10.188], [-0.235, 4.178, 10.26], [1.287, 9.743, 10.25], [3.891, 2.947, 10.447], [-0.422, 8.569, 10.417], [1.08, 0.812, 11.327], [2.44, 6.407, 11.383], [-0.08, 4.125, 12.339], [1.21, 9.834, 12.33], [2.9, 4.678, 12.526], [-1.572, 10.291, 12.509], [5.252, 1.369, 12.416], [0.689, 6.89, 12.461], [4.023, 2.956, 12.591], [-0.449, 8.588, 12.507], [2.486, 1.595, 12.672], [3.638, 7.501, 12.63], [-1.074, 5.8, 12.624], [2.57, -0.22, 13.787], [7.416, 4.441, 15.098], [4.375, 2.869, 14.869], [2.155, 7.702, 15.142], [4.671, 5.835, 14.894], [1.848, 10.898, 14.94], [5.182, 8.961, 14.829], [4.658, 12.245, 15.189], [3.514, 4.474, 17.623], [6.316, 2.895, 17.62], [3.696, 7.613, 17.667], [6.473, 6.091, 17.6], [3.692, 10.718, 17.614], [6.587, 9.271, 17.624], [0.874, 12.434, 17.607], [7.512, 4.434, 20.208], [4.586, 2.846, 20.208], [1.812, 7.609, 20.208], [4.662, 6.021, 20.208], [1.888, 10.784, 20.208], [4.738, 9.196, 20.208], [4.814, 12.372, 20.208], [3.661, 4.434, 22.777], [6.511, 2.846, 22.777], [3.737, 7.609, 22.777], [6.587, 6.021, 22.777], [3.813, 10.784, 22.777], [6.663, 9.197, 22.777], [0.963, 12.372, 22.777]]}, "structure_relaxed_by_DFT": {"cell_angstrom": [[5.776, 0.0, 0.0], [-2.622, 11.114, 0.0], [0.0, 0.0, 28.277]], "elements": ["Ti", "Ti", "Ti", "Ti", "Ti", "Ti", "N", "N", "Ti", "Ti", "N", "N", "Ti", "Ti", "N", "N", "Ti", "Ti", "Ti", "Ti", "Ti", "Ti", "N", "N", "Ti", "Ti", "Ti", "Ti", "Ti", "Ti", "N", "N", "Ti", "Ti", "N", "N", "Ti", "Ti", "Ti", "Ti", "Ti", "Ti", "N", "N", "Ti", "Ti", "N", "N", "Zr", "Zr", "Zr", "Zr", "Zr", "Zr", "Zr", "Zr", "Zr", "Zr", "Zr", "Zr", "Zr", "Zr", "Zr", "Zr", "Zr", "Zr", "Zr", "Zr", "Zr", "Zr", "Zr", "Zr", "Zr", "Zr", "Zr", "Zr"], "positions_angstrom": [[2.951, 2.21, 5.558], [-1.248, 7.767, 5.558], [0.097, 2.614, 5.78], [1.674, 8.171, 5.78], [4.093, 4.924, 5.756], [-0.106, 10.481, 5.756], [1.325, 1.003, 5.5], [2.902, 6.56, 5.5], [1.266, 5.348, 5.914], [2.843, 10.905, 5.914], [4.2, 3.179, 6.795], [0.001, 8.736, 6.795], [1.386, 1.049, 7.736], [2.963, 6.606, 7.736], [1.295, 5.35, 7.95], [2.872, 10.907, 7.95], [4.272, 1.461, 7.94], [0.072, 7.018, 7.94], [2.548, 3.717, 7.915], [-1.65, 9.274, 7.915], [-0.356, 4.132, 8.15], [1.222, 9.689, 8.15], [2.622, 1.981, 9.091], [-1.577, 7.538, 9.091], [1.421, 5.371, 10.008], [2.944, 10.944, 10.019], [2.684, 0.268, 10.186], [4.312, 5.864, 10.377], [0.974, 2.5, 10.201], [2.484, 8.068, 10.172], [-0.234, 4.182, 10.248], [1.288, 9.736, 10.247], [3.883, 2.951, 10.434], [-0.414, 8.566, 10.402], [1.088, 0.811, 11.331], [2.46, 6.4, 11.373], [-0.104, 4.113, 12.326], [1.244, 9.793, 12.322], [2.892, 4.683, 12.553], [-1.556, 10.281, 12.498], [5.24, 1.369, 12.399], [0.706, 6.875, 12.454], [4.009, 2.96, 12.571], [-0.425, 8.571, 12.498], [2.464, 1.602, 12.67], [3.644, 7.502, 12.61], [-1.076, 5.799, 12.622], [2.566, -0.239, 13.774], [7.387, 4.417, 15.08], [4.329, 2.849, 14.851], [2.176, 7.723, 15.09], [4.622, 5.826, 14.883], [1.847, 10.914, 14.901], [5.187, 8.937, 14.803], [4.657, 12.225, 15.16], [3.5, 4.459, 17.592], [6.268, 2.902, 17.56], [3.668, 7.624, 17.636], [6.457, 6.106, 17.551], [3.66, 10.727, 17.594], [6.57, 9.27, 17.597], [0.854, 12.428, 17.578], [7.509, 4.419, 20.164], [4.583, 2.832, 20.164], [1.809, 7.594, 20.164], [4.659, 6.007, 20.164], [1.885, 10.77, 20.164], [4.735, 9.182, 20.164], [4.812, 12.358, 20.164], [3.658, 4.419, 22.733], [6.509, 2.832, 22.733], [3.735, 7.595, 22.733], [6.585, 6.007, 22.733], [3.811, 10.77, 22.733], [6.661, 9.182, 22.733], [0.961, 12.358, 22.733]]}, "notes_on_the_results": {"warnings": ["The ceramic's top, from which the height is taken, is at its highest N, and 1.08 Å above the bare face's. Of the atoms in its outer 1 Å, 1 of 4 N has risen by 1.08 Å, 1 of 8 Ti has risen by 0.13 Å and 1 of 4 N has sunk by 0.11 Å. The rest have kept their heights within 0.1 Å."]}, "run_times": ["search of a film's placings with PET-MAD (76 atoms): 69 s on 16 vCPUs (AMD EPYC).", "r²SCAN+rVV10 relaxation of a slab, 5 runs (28 to 76 atoms): 54 to 386 s each on 16 vCPUs (AMD EPYC, Intel Xeon)."]}